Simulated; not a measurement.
{"formula": "Hf3IrAl3Si2", "space_group": "P-62m", "property": "optical response and colour of a metal", "method": {"name": "r²SCAN", "program": "dft", "known_error": "In our tests on 21 metals, its reflectance near 633 nm missed the measured one by 4 percentage points in the median, but by 19 to 28 in copper, TiN and AuAl₂, and in an earlier test by 38 in VN."}, "notes": ["The spectrum is that of independent particles, without local fields or spin–orbit coupling. The free electrons' damping isn't calculated, but taken as 0.1 eV. The transitions between bands are smeared by 0.1 eV, and their lifetimes, which would smooth peaks and dips, are left out.", "A reflectance is a flat surface's at normal incidence, and the colour is that of its mirror reflection in daylight. They and ε are means over polarisations. The film is free-standing and has that mean ε, and the sunlight is AM1.5G. The sphere is far smaller than the wavelength, and a value for a range is a mean over photon energy. The dip is the lowest clear local minimum from 390 to 750 nm, and its place is only rough.", "The lowest plasmon is taken as the first energy at which ε₁ rises through zero with an ε₂ under 2, or under 5 if that zero is sharp. The strongest peak of energy loss can lie far higher. Over 8 eV ε₁ often grazes zero, so the plasmon can be many eV wide, and another zero could have counted. Its energy hasn't been tested against measurement."], "structure": {"cell": {"a": 6.565, "c": 3.971}, "sites": [["Hf", "3f", 0.4245, 0, 0], ["Ir", "1a", 0, 0, 0], ["Al", "3g", 0.759, 0, 0.5], ["Si", "2d", "1/3", "2/3", 0.5]], "relaxed_in": "r²SCAN", "starting_structure": "a calculated one from the Alexandria database"}, "values": {"unscreened_plasma_energy_of_free_electrons_eV": 3.12, "least_unscreened_plasma_energy_over_polarisations_eV": 2.28, "polarisation_of_plasmon_and_onset": "across c", "lowest_plasmon_eV": 18.91, "interband_onset_eV": null, "reflectance_percent": {"450 nm": 47, "550 nm": 55, "633 nm": 54, "650 nm": 53}, "permittivity_at_633_nm": {"ε1": 9.3, "ε2": 25}, "dip_in_reflectance": {"wavelength_nm": 460, "reflectance_percent": 46}, "interband_ε2": {"0.5 eV": 61, "0.75 eV": 41, "1 eV": 31, "1.25 eV": 23, "1.5 eV": 20, "2 eV": 26, "3 eV": 20, "5 eV": 11}, "colour_CIELAB": {"L*": 79, "a*": -2, "b*": 6, "C*": 7}, "sunlight_absorbed_by_an_opaque_piece_percent": 45, "daylight_through_a_10_nm_film_percent": 19, "width_of_hyperbolic_range_eV": 0.0, "absorption_of_a_small_sphere_in_water_um2_per_um3": {"400 to 700 nm": 11, "700 to 1350 nm": 4.9}, "mean_interband_ε2_from_800_to_2500_nm": 33}, "ground_state": {"method": "r²SCAN", "program": "dft", "energy_above_hull_meV_per_atom": 79, "magnetic_order": "none"}, "notes_on_the_results": {"notes": ["The free electrons' plasma energy is 3.12 eV (3.5 across c and 2.3 along c). The plasmon is given for light polarised across c, where the crystal conducts best. That polarisation's ε₁ first rises through zero at 1.33 eV, but with an ε₂ of 20 that is too damped to count as a plasmon. The lowest zero that is sharp, or has little loss, is the plasmon at 18.91 eV.", "Up to 8 eV, the mean ε₂ of the transitions between bands has a local peak of 26 at 2.0 eV. For light polarised across c, the ε₂ of the transitions between bands is already over 1 at 0.3 eV, the lowest energy that is looked at, so no onset is given. A clear window, in which it stays under 1 just above the plasmon, is looked for only where the plasmon lies under 5 eV.", "Between 0.5 and 5 eV, a small sphere of it in water absorbs with its most prominent peak at 2.61 eV, where its cross-section for each volume is 16 μm² per μm³ and ε is 1.1 + 14i for the polarisation that absorbs most. By 5 eV that cross-section has risen further, to 47. The sphere's plasmon needs ε₁ near −3.5 and a small ε₂.", "From 0.40 eV to 1.33 eV, ε₁ is negative for one polarisation and positive for another, and that is the widest of several such stretches. But to count as hyperbolic it has to be larger in size than ε₂ in both, and no such range is 0.05 eV wide. Within that stretch it comes nearest at 1.08 eV, where ε is −10 + 30i across c and 22 + 27i along c."]}, "run_times": {"this_property": ["r²SCAN single point with independent-particle optics (9 atoms, 539 k-points, 122 bands, k·p interpolation between the k-points): 79 s on 4 vCPUs (AMD EPYC)."]}}